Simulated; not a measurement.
{"reaction": "GaH2(OH) → GaH + H2O", "what": "Reductive elimination of H–OH from dihydrido(hydroxo)gallium, in the gas", "ligands": {"OH": "hydroxo"}, "about": "Each species is calculated as one uncharged molecule in vacuum, in its lowest form found, whatever its form in a real solid, liquid or vapour. Molecules are chosen to fill series, and some have never been made.", "series": ["Reductive elimination of H–OH from MH2(OH), in the gas", "Reductive elimination of H–X from GaH2X, in the gas"], "method": {"program": "The DFT code, in Gaussian basis sets, with all electrons and scalar relativity (X2C).", "structures": "Shapes, conformers and spins were searched with the learned potential OrbMol-v2. The lowest few of each spin were then relaxed in PBE0-D3(BJ), which also gave the harmonic vibrations. That used x2c-TZVPPall on C and H, and the energies' basis on other atoms.", "energies": "Single points on those structures, each with a search for lower electronic states, in x2c-TZVPPall (quadruple zeta from K on) with added diffuse functions, and with no counterpoise correction. Open shells are unrestricted, and so is a singlet where that lowers it. Each species has the spin that is lowest in ωB97M-V, which is the main method. ωB97M(2) is a double hybrid.", "CCSD(T)": "On restricted Hartree–Fock orbitals, in x2c-TZVPPall, plus MP2's change on going to x2c-QZVPPall with added diffuse functions. Hf to Hg instead have cc-pwCVTZ-PP and cc-pwCVQZ-PP, with core potentials. The valence is correlated, with any shells just under it, and the rest is frozen. It isn't extrapolated to a complete basis.", "thermal_terms": "An ideal gas at 1 bar, of rigid rotors with PBE0-D3(BJ)'s unscaled harmonic vibrations. The entropy of modes under about 100 cm⁻¹ is damped by Grimme's formula. Only one conformer counts, so entropies and free energies of floppy molecules are rough. All the methods share these terms, and the spin–orbit shift.", "charges_and_bond_orders": "Intrinsic charges and spin populations come from the DFT code's own form of intrinsic atomic orbitals, and bond orders are Wiberg–Mayer indices in similar orbitals.", "spin_orbit_coupling": "Only degenerate radicals' first-order lowering is counted, from their PBE0 orbitals, or for a free atom from the DFT code's built-in PBE atom."}, "check_against_measurements": "This reaction counts as unchecked, as the check had too few cases like it. On 16 measured enthalpies of reductive elimination (of H2, CH4, SiH4 or a halogen, mostly from groups 13 and 14), ωB97M-V is off by a mean of 11 kJ/mol (3.7%), and passes the marks that were set beforehand.", "check_of_the_search": "Of 139 random reactions that were searched again, with 2.5 times the effort and other random starts, 0 of 263 species and 2 of 32 saddles came out over 4 kJ/mol lower. The largest fall in a barrier was 41 kJ/mol (13%). The reaction enthalpies moved by a mean of 0.1 kJ/mol (0.04%). That leaves out 1 whose repeat hadn't ended.", "products_less_reactants": {"enthalpy_at_298_K_kJ_per_mol": {"ωB97M-V": 120.5, "PBE0-D3(BJ)": 125.8, "r²SCAN-D4": 145.6, "ωB97M(2)": 130.7, "CCSD(T)": 121.3}, "agreement": "The 5 values agree on its sign. They span 25 kJ/mol, or 21% of ωB97M-V's.", "its_parts_kJ_per_mol": {"ωB97M-V electronic energy": 118.9, "spin–orbit shift": 0.0, "PBE0-D3(BJ) zero-point energy": -4.7, "heating to 298 K": 6.3}, "PBE0-D3(BJ)_entropy_at_298_K_J_per_mol_K": 126, "ωB97M-V_Gibbs_energy_at_1_bar_kJ_per_mol": {"298 K": 83, "500 K": 58, "700 K": 33}, "D3(BJ)_dispersion's_part_of_PBE0's_value_kJ_per_mol": 2.3}, "barrier": {"path": "One step, in the reactant's spin, in which a hydrogen moves from the centre to the ligand, which leaves. No other mechanism was searched, and one may be faster.", "search": "It's the lowest found in 16 tries with the learned potential OrbMol-v2, refined in PBE0-D3(BJ). It was followed downhill to both sides in PBE0-D3(BJ) too.", "check_against_measurements": "This reaction counts as unchecked, as the check had too few cases like it. A check on 9 measured activation energies (of β-hydride elimination from alkyls of B, Al and Ga, and of the decay of SiH4, Si2H6 and GeH4) missed its marks, as only 5 gave a saddle in PBE0. With ωB97M-V added for such saddles, 9 of the same cases give one, and ωB97M-V is off by a mean of 10 kJ/mol (6.3%), and most on Si2H6, whose saddle lies under its products. Its changes between like molecules are 83% off, and too few are clear for a verdict.", "from_the_separate_reactants_to_the_saddle_without_tunnelling": {"enthalpy_at_298_K_kJ_per_mol": {"ωB97M-V": 242.5, "PBE0-D3(BJ)": 231.6, "r²SCAN-D4": 226.7, "ωB97M(2)": 249.3, "CCSD(T)": 244.0}, "agreement": "The 5 values agree on its sign. They span 23 kJ/mol, or 9% of ωB97M-V's.", "its_parts_kJ_per_mol": {"ωB97M-V electronic energy": 252.1, "spin–orbit shift": 0.0, "PBE0-D3(BJ) zero-point energy": -10.2, "heating to 298 K": 0.6}, "PBE0-D3(BJ)_entropy_at_298_K_J_per_mol_K": 10, "ωB97M-V_Gibbs_energy_at_1_bar_kJ_per_mol": {"298 K": 239, "500 K": 237, "700 K": 236}, "D3(BJ)_dispersion's_part_of_PBE0's_value_kJ_per_mol": 0.0}, "saddle_in_PBE0-D3(BJ)": {"imaginary_wavenumber_cm⁻¹": 1456, "breaking": [{"bond": "Ga–H", "length_Å": 1.625, "order": 0.7}, {"bond": "Ga–O", "length_Å": 2.006, "order": 0.69}], "forming": [{"bond": "O–H", "length_Å": 1.41, "order": 0.25}], "moving_hydrogen's_intrinsic_charge_e": 0.16, "centre's_intrinsic_charge_e": 0.45, "atoms_Å": "Ga 0.000 0.000 0.000; H -0.846 -1.219 0.663; H 0.403 1.502 -0.253; O -1.857 -0.238 0.719; H -2.164 0.123 1.559"}}, "rates": {"method": "Transition-state theory for this one path, with no tunnelling or recrossing. It's capped where the step or its reverse would outrun the collisions of hard spheres 5 Å across. It's the forward rate alone, in the high-pressure limit, so a small molecule at a reactor's pressure can be far slower, and a surface far faster. The rates aren't checked against measurements, and an error of 10 kJ/mol changes one 8-fold at 300 °C. The methods share their entropies, whose error can be tenfold too, and isn't in the spread.", "200 °C": {"log10_of_the_rate_per_s": {"ωB97M-V": -13.2, "PBE0-D3(BJ)": -12.0, "r²SCAN-D4": -11.5, "ωB97M(2)": -14.0, "CCSD(T)": -13.4}, "spread_across_methods_in_powers_of_ten": 2.5, "in_ωB97M-V": {"set_by": "the saddle", "ΔH_kJ_per_mol": 242, "log10_of_the_prefactor_of_exp(−ΔH/RT)_per_s": 13.5}}, "300 °C": {"log10_of_the_rate_per_s": {"ωB97M-V": -8.5, "PBE0-D3(BJ)": -7.5, "r²SCAN-D4": -7.1, "ωB97M(2)": -9.1, "CCSD(T)": -8.6}, "spread_across_methods_in_powers_of_ten": 2.1, "in_ωB97M-V": {"set_by": "the saddle", "ΔH_kJ_per_mol": 242, "log10_of_the_prefactor_of_exp(−ΔH/RT)_per_s": 13.6}}, "400 °C": {"log10_of_the_rate_per_s": {"ωB97M-V": -5.1, "PBE0-D3(BJ)": -4.3, "r²SCAN-D4": -3.9, "ωB97M(2)": -5.7, "CCSD(T)": -5.3}, "spread_across_methods_in_powers_of_ten": 1.7, "in_ωB97M-V": {"set_by": "the saddle", "ΔH_kJ_per_mol": 242, "log10_of_the_prefactor_of_exp(−ΔH/RT)_per_s": 13.6}}}, "species": [{"species": "GaH2(OH)", "name": "dihydrido(hydroxo)gallium", "formula": "H3GaO", "spin": "singlet", "starts_relaxed": {"by the learned potential": 24, "by DFT, until clearly higher": 3}, "in_PBE0-D3(BJ)": {"bonds_to_the_centre": [{"ligand": "H", "count": 2, "distances_Å": {"Ga–H": 1.54}, "bond_order": 0.94, "relaxed_force_constant_N_per_m": 242, "ligand's_intrinsic_charge_e": -0.16}, {"ligand": "OH", "count": 1, "distances_Å": {"Ga–O": 1.781}, "bond_order": 0.92, "relaxed_force_constant_N_per_m": 371, "ligand's_intrinsic_charge_e": -0.44}], "angles_degrees": {"H–Ga–H": [129], "H–Ga–O": [113, 117]}, "centre's_charge_e": {"intrinsic": 0.78, "Bader": 1.39}, "dipole_moment_D": 1.5, "highest_filled_level_eV": -8.58, "orbital_gap_eV": 7.33, "zero_point_energy_kJ_per_mol": 70.8, "entropy_at_298_K_J_per_mol_K": 263, "strongest_harmonic_infrared_bands_[cm⁻¹,km/mol]": [[472, 96], [682, 174], [854, 101], [1998, 145], [2044, 126]], "atoms_Å": "Ga 0.000 0.000 0.000; H 0.394 -1.462 -0.280; H 0.670 1.308 -0.489; O -1.439 0.155 1.039; H -1.697 1.058 1.222"}}, {"species": "GaH", "name": "gallium monohydride", "formula": "HGa", "spin": "singlet", "spins_tried": ["singlet", "triplet"], "starts_relaxed": {"by the learned potential": 14, "by DFT, until clearly higher": 2}, "in_PBE0-D3(BJ)": {"bonds_to_the_centre": [{"ligand": "H", "count": 1, "distances_Å": {"Ga–H": 1.674}, "bond_order": 0.96, "relaxed_force_constant_N_per_m": 145, "ligand's_intrinsic_charge_e": -0.2}], "centre's_charge_e": {"intrinsic": 0.2, "Bader": 0.51}, "dipole_moment_D": 0.47, "highest_filled_level_eV": -5.97, "orbital_gap_eV": 4.27, "zero_point_energy_kJ_per_mol": 9.4, "entropy_at_298_K_J_per_mol_K": 200, "strongest_harmonic_infrared_bands_[cm⁻¹,km/mol]": [[1572, 852]], "atoms_Å": "Ga 0.000 0.000 0.000; H -1.279 0.527 0.943"}}, {"species": "H2O", "name": "water", "formula": "H2O", "smiles": "O", "spin": "singlet"}], "run_times": ["search over shapes, conformers and spins, with the learned potential OrbMol-v2, 3 runs (2 to 5 atoms): 13 to 23 s each on 4 vCPUs (AMD EPYC).", "PBE0-D3(BJ) relaxations and vibrations, in the DFT code, 3 runs (2 to 5 atoms): 7 to 88 s each on 4 vCPUs (AMD EPYC).", "single points in four functionals, with PBE0's charges and bond orders, in the DFT code, 4 runs (2 to 5 atoms): 13 to 35 s each on 4 vCPUs (AMD EPYC).", "CCSD(T) in a triple-zeta basis, and MP2 in a quadruple-zeta one, in the DFT code, 4 runs (2 to 5 atoms): 3 to 13 s each on 4 vCPUs (AMD EPYC).", "search for the saddle point, with the learned potential OrbMol-v2 (5 atoms): 71 s on 4 vCPUs (AMD EPYC).", "PBE0-D3(BJ) saddle search and vibrations, in the DFT code (5 atoms): 98 s on 4 vCPUs (AMD EPYC)."]}